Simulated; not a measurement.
{"material": "amorphous Si₀.₈Ta₀.₂O₂.₁ on InAs", "family": "amorphous insulators on silicon, germanium and other cubic channels", "design": {"channel": "InAs", "host": "Si", "guest": "Ta", "share": 0.2, "nitrogen": 0}, "what": "one cell of amorphous Si₀.₈Ta₀.₂O₂.₁", "formula": "Ta8O84Si32", "method": "Quenched from the melt with the learned potential PET-MAD, which also gave the vibrations, and relaxed with its cell in r²SCAN (our DFT code). The gap with vibrations is from one snapshot, so its difference from the gap at rest is noisy. A gap is at Γ. It passes over one filled level for every 20 anions, and up to as many empty ones that are spread over fewer than ten atoms. The optical permittivity is from r²SCAN in VASP.", "check_against_measurements": {"summary": "This method failed its check, against internal photoemission from one group on 12 channels and photoemission from seven groups on silicon. Between channels, a change in the insulator's conduction edge over the channel's valence edge was 0.68 eV off (root mean square), where 0.5 was allowed and predicting no change gives 0.70. A change of insulator was 0.69 eV off for electrons, against 0.64, and 0.87 for holes, against 0.92. Without silica, both were about twice as far off as predicting no change. Against internal photoemission, the conduction edges of insulators other than silica lay 0.5 eV too low on silicon, on average, and 0.5 eV too high on germanium. Barriers for holes were 0.7 eV too high on average, and Al₂O₃'s and HfO₂'s on silicon 0.9 to 2.3 eV too high. Nine of the alloy channels weren't compared, SiGe among them. The channel's gap, which the barrier for electrons subtracts, is unchecked, as are the density, the permittivity and the bonds.", "properties": {}}, "caveats": ["By our own rule, a cell is partly crystallised if its cations' strongest Bragg peak is over half a perfect crystal's. Glassy ones have 0.15 to 0.4 of it, and some lie between.", "The hybrid's gaps of these glasses can miss those of real films by about 2 eV either way. Silica's is 9.9 eV against a measured 8.9 (Afanas'ev and Stesmans, 2000)."], "quench_ps": 13.8, "partly_crystallised": false, "density_g_cm3": 3.323, "optical_permittivity_zz": 2.497, "gap_ev": {"r2scan": 5.026, "hse06": 6.223, "dielectric_dependent_pbe0": 8.525, "dielectric_dependent_pbe0_with_vibrations": 8.305}, "cations": {"Si": {"anions_around": 4.0, "median_bond_angstrom": 1.623}, "Ta": {"anions_around": 5.5, "median_bond_angstrom": 1.943}}, "largest_force_left_ev_angstrom": 0.034, "structure_from_learned_potential": {"lattice_angstrom": [[12.278, 0.0, 0.0], [0.0, 12.278, 0.0], [0.0, 0.0, 12.278]], "sites_fractional": [["O", 0.2799, 0.6956, 0.9601], ["O", 0.0202, 0.5027, 0.3012], ["O", 0.4, 0.4805, 0.9142], ["O", 0.4497, 0.1641, 0.7649], ["Si", 0.4397, 0.3943, 0.4066], ["O", 0.3473, 0.2685, 0.9196], ["Si", 0.0374, 0.3297, 0.677], ["O", 0.6903, 0.1174, 0.9217], ["Si", 0.3824, 0.1486, 0.8763], ["O", 0.1815, 0.6245, 0.342], ["O", 0.6131, 0.5752, 0.2026], ["O", 0.7548, 0.4223, 0.5458], ["Si", 0.8322, 0.4511, 0.6481], ["O", 0.5923, 0.6472, 0.4012], ["Si", 0.5899, 0.0357, 0.9352], ["O", 0.2602, 0.6982, 0.5668], ["Si", 0.7067, 0.3987, 0.8416], ["Si", 0.9388, 0.6471, 0.0415], ["Si", 0.0208, 0.9567, 0.5943], ["Si", 0.2294, 0.7338, 0.2947], ["O", 0.0933, 0.9453, 0.902], ["O", 0.0886, 0.2985, 0.3535], ["Ta", 0.0939, 0.1748, 0.4502], ["Si", 0.9927, 0.3753, 0.3106], ["O", 0.3871, 0.1429, 0.1697], ["Si", 0.346, 0.0904, 0.457], ["O", 0.8948, 0.3635, 0.3981], ["O", 0.7506, 0.5062, 0.3464], ["Si", 0.0571, 0.602, 0.3768], ["O", 0.9604, 0.34, 0.1893], ["O", 0.4473, 0.1196, 0.3774], ["Si", 0.7107, 0.2211, 0.2574], ["O", 0.3234, 0.9604, 0.4659], ["O", 0.1637, 0.8403, 0.3459], ["O", 0.7075, 0.0129, 0.4701], ["O", 0.2881, 0.5961, 0.7729], ["Ta", 0.7155, 0.1283, 0.5653], ["Si", 0.1694, 0.7588, 0.6455], ["O", 0.0883, 0.8437, 0.5901], ["O", 0.7173, 0.2776, 0.7904], ["O", 0.4138, 0.9274, 0.1175], ["O", 0.7689, 0.7065, 0.281], ["Ta", 0.3684, 0.6888, 0.6827], ["Si", 0.2827, 0.9002, 0.3576], ["O", 0.7844, 0.1147, 0.2846], ["O", 0.7667, 0.4797, 0.7576], ["O", 0.2257, 0.7263, 0.1638], ["O", 0.5828, 0.4397, 0.8397], ["O", 0.2302, 0.0262, 0.0615], ["O", 0.046, 0.6254, 0.9614], ["O", 0.0966, 0.0535, 0.5509], ["Si", 0.8381, 0.7934, 0.872], ["O", 0.4089, 0.6206, 0.131], ["O", 0.7479, 0.087, 0.7104], ["O", 0.3873, 0.3272, 0.5072], ["O", 0.9918, 0.0911, 0.365], ["O", 0.6109, 0.9572, 0.04], ["O", 0.5881, 0.2241, 0.5867], ["O", 0.8442, 0.7037, 0.9675], ["O", 0.067, 0.5689, 0.5019], ["O", 0.0923, 0.6607, 0.6966], ["Ta", 0.1892, 0.5783, 0.9063], ["Si", 0.5385, 0.6377, 0.1156], ["O", 0.8758, 0.8879, 0.2979], ["O", 0.5847, 0.9586, 0.8268], ["Ta", 0.8631, 0.3782, 0.0748], ["O", 0.96, 0.3192, 0.9719], ["O", 0.3962, 0.5206, 0.3872], ["Si", 0.2893, 0.6453, 0.0834], ["O", 0.4764, 0.8115, 0.6939], ["O", 0.0642, 0.2629, 0.7864], ["O", 0.2389, 0.1534, 0.4122], ["O", 0.5548, 0.4441, 0.4593], ["O", 0.0869, 0.4519, 0.6819], ["O", 0.9066, 0.3438, 0.669], ["O", 0.2719, 0.0757, 0.8639], ["O", 0.9452, 0.726, 0.1501], ["O", 0.2073, 0.4272, 0.8697], ["Si", 0.7688, 0.3969, 0.4167], ["Si", 0.0386, 0.5623, 0.6282], ["Si", 0.7648, 0.1584, 0.8216], ["Si", 0.1707, 0.0458, 0.9451], ["O", 0.0844, 0.2681, 0.5724], ["O", 0.4715, 0.0915, 0.9563], ["O", 0.5886, 0.1808, 0.2263], ["Si", 0.3319, 0.3824, 0.8535], ["Ta", 0.8579, 0.0167, 0.3855], ["O", 0.8659, 0.9234, 0.904], ["Si", 0.5015, 0.5699, 0.4596], ["O", 0.9726, 0.7021, 0.3593], ["O", 0.5643, 0.7668, 0.1338], ["Si", 0.3297, 0.0248, 0.1475], ["O", 0.3744, 0.3599, 0.7287], ["O", 0.7187, 0.777, 0.8149], ["O", 0.3683, 0.1279, 0.5805], ["Si", 0.9826, 0.9185, 0.833], ["Ta", 0.4425, 0.2502, 0.6341], ["O", 0.8935, 0.5287, 0.0827], ["Si", 0.001, 0.2212, 0.8934], ["O", 0.0852, 0.1456, 0.9592], ["O", 0.7566, 0.2961, 0.1581], ["O", 0.5049, 0.6437, 0.8037], ["O", 0.7541, 0.3995, 0.9626], ["O", 0.9147, 0.949, 0.5165], ["O", 0.4405, 0.3189, 0.2982], ["O", 0.2225, 0.5341, 0.054], ["Si", 0.8916, 0.7568, 0.2699], ["O", 0.9876, 0.9852, 0.72], ["O", 0.5701, 0.5914, 0.996], ["O", 0.2827, 0.9919, 0.2646], ["Si", 0.6823, 0.6116, 0.3095], ["O", 0.2584, 0.8021, 0.7323], ["O", 0.8426, 0.17, 0.5091], ["Si", 0.5139, 0.5406, 0.8879], ["Si", 0.517, 0.8678, 0.0652], ["O", 0.4611, 0.6165, 0.575], ["O", 0.4855, 0.8125, 0.9473], ["O", 0.6981, 0.2943, 0.3695], ["Ta", 0.5641, 0.8055, 0.8153], ["O", 0.9067, 0.5585, 0.6318], ["O", 0.3488, 0.7861, 0.3302], ["O", 0.9531, 0.7898, 0.8016], ["O", 0.8905, 0.1576, 0.8582], ["Si", 0.4642, 0.1914, 0.2664]]}, "structure_after_r2scan": {"lattice_angstrom": [[11.803, 0.115, 0.325], [0.115, 12.58, -0.192], [0.325, -0.192, 12.432]], "sites_fractional": [["O", 0.2842, 0.6808, 0.976], ["O", 0.0784, 0.4866, 0.2893], ["O", 0.3763, 0.4835, 0.9148], ["O", 0.4649, 0.164, 0.7614], ["Si", 0.4322, 0.3815, 0.4159], ["O", 0.3525, 0.2647, 0.9223], ["Si", 0.0435, 0.3474, 0.6727], ["O", 0.7015, 0.1026, 0.8968], ["Si", 0.3928, 0.1473, 0.8725], ["O", 0.1964, 0.6427, 0.3624], ["O", 0.6097, 0.5878, 0.2008], ["O", 0.7563, 0.4165, 0.5416], ["Si", 0.8246, 0.4535, 0.6468], ["O", 0.5713, 0.6347, 0.4079], ["Si", 0.5989, 0.0253, 0.9219], ["O", 0.2733, 0.7041, 0.5653], ["Si", 0.699, 0.4001, 0.849], ["Si", 0.929, 0.6402, 0.0476], ["Si", 0.0198, 0.9677, 0.5994], ["Si", 0.2198, 0.7477, 0.2983], ["O", 0.0933, 0.9563, 0.9061], ["O", 0.0773, 0.2748, 0.3357], ["Ta", 0.0768, 0.1823, 0.4567], ["Si", 0.0118, 0.3757, 0.2927], ["O", 0.3947, 0.1427, 0.173], ["Si", 0.342, 0.0931, 0.4623], ["O", 0.9044, 0.3945, 0.3787], ["O", 0.7265, 0.492, 0.3377], ["Si", 0.0762, 0.5854, 0.3741], ["O", 0.9762, 0.354, 0.1714], ["O", 0.4474, 0.1138, 0.3767], ["Si", 0.7306, 0.2083, 0.2607], ["O", 0.3096, 0.9686, 0.4577], ["O", 0.1464, 0.8524, 0.3486], ["O", 0.7278, 0.048, 0.4642], ["O", 0.2653, 0.5965, 0.7807], ["Ta", 0.7462, 0.1691, 0.543], ["Si", 0.1683, 0.7686, 0.632], ["O", 0.1101, 0.8696, 0.5811], ["O", 0.7103, 0.2808, 0.7993], ["O", 0.4081, 0.9353, 0.1123], ["O", 0.7641, 0.6955, 0.3026], ["Ta", 0.3604, 0.6841, 0.6931], ["Si", 0.2667, 0.9167, 0.3483], ["O", 0.8125, 0.1065, 0.2777], ["O", 0.7518, 0.4781, 0.758], ["O", 0.1974, 0.7237, 0.1733], ["O", 0.5686, 0.4379, 0.8554], ["O", 0.2285, 0.0467, 0.058], ["O", 0.041, 0.6135, 0.9663], ["O", 0.078, 0.0781, 0.5701], ["Si", 0.8429, 0.788, 0.8824], ["O", 0.3955, 0.6282, 0.156], ["O", 0.7667, 0.1173, 0.6821], ["O", 0.3798, 0.3148, 0.5143], ["O", 0.0195, 0.0627, 0.3615], ["O", 0.616, 0.9518, 0.0263], ["O", 0.5977, 0.2399, 0.5837], ["O", 0.8386, 0.7044, 0.9782], ["O", 0.0673, 0.5377, 0.4916], ["O", 0.0698, 0.6816, 0.6516], ["Ta", 0.1927, 0.5632, 0.9219], ["Si", 0.5274, 0.6464, 0.1223], ["O", 0.8847, 0.8669, 0.3072], ["O", 0.5894, 0.9449, 0.8173], ["Ta", 0.8614, 0.379, 0.073], ["O", 0.9596, 0.327, 0.9598], ["O", 0.3791, 0.5028, 0.4057], ["Si", 0.2759, 0.6408, 0.0996], ["O", 0.4775, 0.7959, 0.696], ["O", 0.0752, 0.2753, 0.7721], ["O", 0.2336, 0.1608, 0.4281], ["O", 0.55, 0.4326, 0.4627], ["O", 0.0808, 0.4711, 0.6872], ["O", 0.9055, 0.352, 0.6702], ["O", 0.2819, 0.0742, 0.8578], ["O", 0.9407, 0.714, 0.1561], ["O", 0.1944, 0.4136, 0.8815], ["Si", 0.7714, 0.3991, 0.4109], ["Si", 0.0316, 0.5665, 0.6151], ["Si", 0.771, 0.1655, 0.8049], ["Si", 0.1736, 0.0551, 0.9412], ["O", 0.0932, 0.2957, 0.5609], ["O", 0.4796, 0.0895, 0.9498], ["O", 0.6034, 0.1721, 0.2366], ["Si", 0.3253, 0.3724, 0.8592], ["Ta", 0.8798, 0.0035, 0.3785], ["O", 0.8596, 0.9172, 0.9115], ["Si", 0.4871, 0.5532, 0.4705], ["O", 0.9752, 0.6729, 0.3564], ["O", 0.5564, 0.7727, 0.1289], ["Si", 0.3241, 0.0354, 0.1459], ["O", 0.3699, 0.3527, 0.7342], ["O", 0.727, 0.7648, 0.8187], ["O", 0.3768, 0.1212, 0.5833], ["Si", 0.9849, 0.9154, 0.8411], ["Ta", 0.4455, 0.2459, 0.6349], ["O", 0.8763, 0.5284, 0.0881], ["Si", 0.0085, 0.232, 0.8781], ["O", 0.091, 0.159, 0.9438], ["O", 0.7685, 0.2887, 0.1648], ["O", 0.4945, 0.639, 0.8109], ["O", 0.7479, 0.4032, 0.9668], ["O", 0.9158, 0.953, 0.5189], ["O", 0.4427, 0.3095, 0.3057], ["O", 0.2144, 0.5296, 0.0728], ["Si", 0.8924, 0.7378, 0.28], ["O", 0.9793, 0.9723, 0.7271], ["O", 0.55, 0.5937, 0.0026], ["O", 0.2619, 0.0053, 0.2586], ["Si", 0.6691, 0.6055, 0.3136], ["O", 0.2424, 0.7955, 0.7356], ["O", 0.894, 0.1921, 0.4955], ["Si", 0.4978, 0.5431, 0.8958], ["Si", 0.5149, 0.8703, 0.0589], ["O", 0.4536, 0.5942, 0.5914], ["O", 0.4827, 0.8121, 0.9449], ["O", 0.7219, 0.2786, 0.3805], ["Ta", 0.5668, 0.7963, 0.8133], ["O", 0.8938, 0.5604, 0.6244], ["O", 0.3411, 0.8077, 0.3121], ["O", 0.9708, 0.785, 0.8203], ["O", 0.8994, 0.1673, 0.8414], ["Si", 0.47, 0.1848, 0.2711]]}, "run_times": ["r²SCAN and HSE06 on the channel's crystal in our DFT code (8 atoms): 52 s on 16 vCPUs (AMD EPYC).", "melt, quench and vibrations of the glass with PET-MAD, 6 runs (124 atoms): 1,035 to 2,204 s each on 4 vCPUs (AMD EPYC, Intel Xeon).", "r²SCAN relaxation of the glass in our DFT code, 6 runs (124 atoms): 179 to 843 s each on 16 vCPUs (AMD EPYC).", "levels of the glass in our DFT code, once with HSE06 and twice with dielectric-dependent PBE0, 6 runs (124 atoms): 319 to 1,192 s each on 16 vCPUs (AMD EPYC, Intel Xeon).", "melt and quench of the insulator on the channel with PET-MAD, 10 runs (255 atoms): 1,071 to 1,576 s each on 16 vCPUs (AMD EPYC).", "r²SCAN relaxation of the stack in our DFT code, 10 runs (255 atoms): 406 to 662 s each on 16 vCPUs (AMD EPYC, Intel Xeon)."]}